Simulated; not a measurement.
{"formula": "EuF3", "space_group": "Pnma", "property": "relaxed structure and ground state", "method": {"name": "rVV10", "program": "VASP 6.6.1", "in_general": "The crystal is relaxed with density functional theory in VASP, a plane-wave PAW code, using rVV10, a nonlocal van der Waals functional, with spin. DFT starts from a learned potential's guess (PET-MAD or PET-OMat) where that lies near the starting structure, and from the starting structure too where the guess goes far. A few collinear magnetic orders are tried wherever a moment survives, and the relaxation keeps the starting symmetry unless such an order lowers it. All this is at 0 K, for perfectly ordered crystals, without zero-point energy, spin–orbit coupling or a Hubbard U. VASP gives the energies, forces and stresses, and our own optimiser moves the atoms and the cell, with the stress corrected for the finite cutoff.", "caveats": ["The ground state's runs didn't search the filling of the open d or f shell, so a state of lower energy, perhaps with a gap, may have been missed."]}, "caution": "Some of these results are doubtful; see the notes after them.", "structure": {"cell": {"a": 6.7, "b": 7.089, "c": 4.403}, "sites": [["Eu", "4c", 0.1341, 0.25, 0.061], ["F", "4c", 0.4827, 0.25, 0.9271], ["F", "8d", 0.1656, 0.5657, 0.897]], "relaxed_in": "rVV10", "starting_structure": "a measured one from the Crystallography Open Database", "before_relaxation": {"space_group": "Pnma", "cell": {"a": 6.616, "b": 7.013, "c": 4.392}, "sites": [["Eu", "4c", 0.135, 0.25, 0.063], ["F", "4c", 0.478, 0.25, 0.924], ["F", "8d", 0.171, 0.565, 0.893]]}}, "values": {"volume_Å3_per_atom": 13.07, "density_g_per_cm3": 6.64, "formation_energy_eV_per_atom": -3.869, "band_gap_eV": 0.0, "magnetic_order": "ferromagnetic", "net_spin_moment_μB_per_formula_unit": 6.0, "largest_atomic_spin_moment_μB": 5.9}, "measured": ["Measured at an unlisted temperature: a = 6.616 Å, b = 7.013 Å and c = 4.392 Å (Journal of Alloys and Compounds 347, 1, 2002; COD 1532444). The relaxed volume is 2.6% larger. In the measured cell, the relaxed fractional coordinates put every atom within 0.04 Å of its measured place."], "notes_on_the_results": {"notes": ["Relaxed EuF₃: space group Pnma, 16 atoms in the primitive cell, 13.07 Å³ per atom, 6.64 g/cm³", "Neighbours: Eu has 9 F at 2.36 to 2.47 Å. F1 has 3 Eu (1 at 2.38, 1 at 2.41 and 1 at 2.47 Å). F2 has 3 Eu (1 at 2.36, 1 at 2.39 and 1 at 2.40 Å). The shortest Eu–Eu distance is 3.74 Å.", "Formation energy: −3.869 eV per atom, from bcc Eu (space group Im-3m, antiferromagnetic in rVV10) and F₂ molecules.", "A moment of about 6 μB marks Eu as trivalent, or nearly so. The real trivalent ion has no moment in its ground state, since its orbital moment, which is left out here, cancels its spin. Functionals also tend to put its one empty majority-spin 4f level too low, which can make a gap far too narrow.", "Magnetism: undecided, since the lowest states are too close to rank with confidence. One has opposed spins and no net moment, and the results here are for another, which is ferromagnetic, with a net moment of 6.00 μB per formula unit (μ₀M = 1.337 T). The moments within atomic spheres, whose radii are about 0.4 of each atom's shortest bond and so grow with it, are Eu 5.90 μB.", "This is the lowest state found from 13 collinear starts. On the structure to which parallel spins first relaxed, rougher runs with fewer k-points give the states these energies in meV per Eu, by the share of Eu–Eu pairs that are opposed: none at 3.74 Å, half at 4.01 Å, none at 4.39 Å and half at 4.45 Å, −5.7; half at 3.74 Å, half at 4.01 Å, none at 4.39 Å and half at 4.45 Å, −5.6; none at 3.74 Å, half at 4.01 Å, all at 4.39 Å and half at 4.45 Å, −4.9; half at 3.74 Å, half at 4.01 Å, all at 4.39 Å and half at 4.45 Å, −4.4; all at 3.74 Å, half at 4.01 Å, all at 4.39 Å and half at 4.45 Å, −2.9; parallel, 0. With each relaxed and with the full k-points, the best other state (all at 3.74 Å, all at 4.01 Å, none at 4.39 Å and none at 4.45 Å) lies 3.7 meV per Eu higher. The list leaves out further states, from −2.9 up.", "Parallel spins gain 19.7 meV per Eu by a distortion that changes the crystal's symmetry, to which an opposed order led, and the comparison allows for that. Much of that gain may come from another filling of the f orbitals, and not from the atoms' moves.", "That distortion strains the crystal by up to 0.4% and shifts atoms by up to 0.03 Å, which is averaged out in the structure above. Before that averaging, Eu has 9 F at 2.34 to 2.47 Å.", "Band gap (rVV10): none, or under 0.05 eV, as the valence and conduction bands touch or nearly do. The density of states at the Fermi level, averaged over about 0.1 eV, is 0.97 per eV per atom. Its spin polarisation is 100%, in favour of the majority spin. It is a half-metal: the minority spin has a gap of 4.31 eV, with the Fermi level 1.14 eV above the gap's lower edge. But rVV10 puts europium's filled 4f states too high, which often closes a gap, and makes what is said of the two spins unreliable. The electrons here nearly fill whole bands, so the real crystal may well be a semiconductor."], "on_the_method": {"caveats": ["A moment of about 6 μB marks Eu as trivalent, or nearly so. The real trivalent ion has no moment in its ground state, since its orbital moment, which is left out here, cancels its spin. Functionals also tend to put its one empty majority-spin 4f level too low, which can make a gap far too narrow.", "The density of states at the Fermi level, averaged over about 0.1 eV, is 0.97 per eV per atom. Its spin polarisation is 100%, in favour of the majority spin. It is a half-metal: the minority spin has a gap of 4.31 eV, with the Fermi level 1.14 eV above the gap's lower edge. But rVV10 puts europium's filled 4f states too high, which often closes a gap, and makes what is said of the two spins unreliable."]}}, "run_times": {"this_calculation": ["VASP, rVV10 single point, 24 runs (spin-polarised): from 99 s (16 atoms, 24 k-points, light settings) to 2.4 h (32 atoms, 32 k-points, light settings) on 32 vCPUs, summing to 14 h.", "The learned potential PET-OMat, finite-difference Hessian to precondition DFT's relaxation, 8 runs: from 11 s (16 atoms) to 17 s (32 atoms) on 4 vCPUs, summing to 99 s.", "VASP, rVV10 relaxation, 7 runs (spin-polarised): from 8.7 min (16 atoms, 90 k-points, 3 steps) to 82 min (32 atoms, 120 k-points, 3 steps) on 32 vCPUs, summing to 5.6 h.", "VASP, rVV10 relaxation, unfinished (32 atoms, 120 k-points, spin-polarised): 5.0 h on 32 vCPUs (AMD EPYC).", "VASP, rVV10 single point with band energies (16 atoms, 224 k-points, bands at 242 k-points, spin-polarised): 14 min on 32 vCPUs (AMD EPYC).", "Together these used 785 vCPU-hours."]}}